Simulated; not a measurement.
{"formula": "Bi3AsTe6", "space_group": "R3m", "property": "spin–orbit splittings at the band edges", "method": {"name": "r²SCAN with spin–orbit coupling", "program": "dft", "known_error": "In our tests on 11 semiconductors with no atom heavier than tellurium, r²SCAN's split-off energies were typically 5% under the measured ones (in Carrier and Wei, arXiv:cond-mat/0403409), while its gaps are usually too narrow, and its spin splittings have had only one test against measurement (Sakano et al., arXiv:1205.3005)."}, "notes": ["The bands, and so the gap, were made self-consistent with spin–orbit coupling, with no atom moved.", "The remaining notes are on the crystal's structure and ground state.", "Without spin–orbit coupling, the gap in r²SCAN+rVV10 of a compound of Pb, Bi or Po can be far wider than the real one, as it is in PbTe and Bi₂Te₃.", "With spin–orbit coupling a gap in r²SCAN+rVV10 is usually too narrow, so it needn't be nearer the real one than the gap without."], "values": {"r²SCAN_gap_without_the_coupling_eV": 0.48, "r²SCAN_gap_with_the_coupling_eV": 0.0}, "structure": {"cell": {"a": 4.304, "c": 62.139}, "sites": [["Bi", "3a", 0, 0, 0], ["Bi", "3a", 0, 0, 0.1056], ["Bi", "3a", 0, 0, 0.506], ["As", "3a", 0, 0, 0.6049], ["Te", "3a", 0, 0, 0.2009], ["Te", "3a", 0, 0, 0.2998], ["Te", "3a", 0, 0, 0.4107], ["Te", "3a", 0, 0, 0.6952], ["Te", "3a", 0, 0, 0.8058], ["Te", "3a", 0, 0, 0.9148]], "relaxed_in": "r²SCAN+rVV10", "starting_structure": "a calculated one, made by putting other elements into a structure from the Materials Project or the Crystallography Open Database and relaxing it with the learned potential PET-OMat"}, "ground_state": {"method": "r²SCAN+rVV10", "program": "dft", "energy_above_hull_meV_per_atom": 21, "magnetic_order": "none"}, "notes_on_the_results": {"notes": ["With the coupling any gap is under 0.05 eV in this functional, so there are no band edges to tell of.", "HSE06 with the coupling keeps a gap, of 0.07 eV."]}, "run_times": {"this_property": ["r²SCAN single point, 2 runs (10 atoms): 11 s (49 k-points) and 21 s (169 k-points) on 4 vCPUs (AMD EPYC).", "r²SCAN single point with band energies, 2 runs (10 atoms, 100 k-points): 15 s (bands at 3 k-points) and 36 s (bands at 48 k-points) on 4 vCPUs (AMD EPYC).", "r²SCAN+SOC single point with band energies (10 atoms, 49 k-points, with a search for the band edges over many further k-points): 2.1 min on 16 vCPUs (AMD EPYC).", "Together these used 39 vCPU-minutes."]}}